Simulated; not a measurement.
{"formula": "ScMnRhSi2", "space_group": "I-4m2", "property": "plasma frequency and Fermi velocity", "method": {"name": "r²SCAN", "program": "The DFT code and BoltzTraP2 26.3.1", "known_error": "In our tests on 28 metals, its plasma frequencies missed the measured ones by 13% in the median and were mostly too high, most of all in the magnets Fe and FeSn, at 1.7 and 2.6 times the measured."}, "notes": ["BoltzTraP2 interpolated the bands from 396 irreducible k-points. The sums over the Fermi surface are at 300 K, without spin–orbit coupling, averaged over magnetic domains. The plasma frequency is Drude's, unscreened. All electrons are taken to have one mean free path λ, which isn't calculated. Correlations that make electrons heavier are left out.", "These are the figures of the magnetic order that is given, and can change much with that order.", "The remaining notes are on the crystal's structure and ground state.", "r²SCAN can give a metal moments that are too large, or that the real one lacks, and can choose the wrong order."], "caution": "The crystal's structure or ground state is in some doubt; see the notes after the results.", "values": {"plasma_frequency_eV": 2.49, "rms_fermi_velocity_1e5_m_per_s": 3.31, "resistivity_times_mean_free_path_1e-16_ohm_m2": 28.0, "lowest_plasma_frequency_eV": 2.38, "highest_plasma_frequency_eV": 2.69, "resistivity_times_mean_free_path_along_best_axis_1e-16_ohm_m2": 23.0, "resistivity_times_mean_free_path_along_worst_axis_1e-16_ohm_m2": 31.4}, "structure": {"cell": {"a": 3.862, "c": 10.32}, "sites": [["Sc", "2a", 0, 0, 0], ["Mn", "2c", 0, 0.5, 0.25], ["Rh", "2d", 0, 0.5, 0.75], ["Si", "4e", 0, 0, 0.3883]], "relaxed_in": "r²SCAN", "starting_structure": "a calculated one from the Open Quantum Materials Database"}, "ground_state": {"method": "r²SCAN", "program": "dft", "energy_above_hull_meV_per_atom": 5, "magnetic_order": "antiferromagnetic"}, "notes_on_the_results": {"notes": ["The plasma frequency is 2.38 eV in the ab plane and 2.69 along c, with a root mean square of 2.49. On their own k-mesh, these sums have 0.33 states per eV and atom at the Fermi level.", "The resistivity times λ is 31.4 × 10⁻¹⁶ Ω m² in the ab plane and 23.0 along c, with a harmonic mean of 28.0.", "The remaining notes are on the crystal's structure and ground state.", "In its magnetic order, a distortion strains the crystal by up to 0.2% and shifts atoms by up to 0.01 Å, which is averaged out in the structure that is given."]}, "run_times": {"this_property": ["r²SCAN single point with band energies, 3 runs (10 atoms, 600 k-points, spin-polarised): from 46 s (bands at 396 k-points) to 50 s (bands at 134 k-points) on 16 vCPUs, summing to 2.4 min.", "BoltzTraP2, band interpolation and Boltzmann transport, 2 runs (10 atoms, 10 bands): 4 s (134 irreducible k-points) and 4 s (396 irreducible k-points) on 4 vCPUs (Intel Xeon).", "Together these used 38 vCPU-minutes."]}}